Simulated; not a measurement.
{"material": "amorphous Al₈₈La₁₂ oxide", "family": "amorphous high-κ oxides", "design": {"base": "Al", "second": "La", "second_percent": 12, "third": null, "third_percent": 0, "fourth": null, "fourth_percent": 0, "nitrogen": 0}, "nominal_atomic_percent": {"Al": 35.2, "La": 4.8, "O": 60.0}, "method": "One cell of this glass, which learned potentials quenched from the melt and DFT then relaxed. One cell's values scatter about the glass's. Springs kept the hot anions from pairing. So fast a quench leaves more disorder than a real glass has, and the composition may really crystallise or unmix. VASP then calculated the cells in r²SCAN+rVV10 at one k-point, without spin. A cell counts as relaxed if no force is over 0.15 eV/Å. A learned potential proposes how the ions follow a strain or a field, and directions in which it slides are pinned. That can leave one cell's modulus a fifth too high. The moduli are Voigt's averages, an upper bound. Neighbours are counted within 1.32 times the cation's usual distance to its three nearest anions, and their means are over the cations. The mean bond length averages each kind of bond's median. The formation energy is from the elements' crystals and molecules, whose runs had their own cutoff and k-meshes, with no correction. The electrons' responses are plain r²SCAN's. The spectrum is of independent electrons on a finer mesh, with the empty bands raised by HSE06's shift. Tauc's line is fitted where α is 30,000 to 200,000 per cm, and no gap is given where it ends well below the cells' lowest transitions. The index is at 633 nm, from ε∞ in a finite field, with that spectrum's dispersion.", "check_against_measurements": {"summary": "Against measurements on dense films and bulk glasses of oxides and oxynitrides, this method's mean error, and its root-mean-square error in a change, were: density 1% low and 5% (45 cases); Young's modulus 18% low and 21% (29 cases); index 1% high and 3% (34 cases); dielectric constant κ 3% low and 37% (76 cases); Tauc gap 13% low and 23% (31 cases, and 1 with no value). Over amorphous materials of all sorts, they were 1% high and 2% for 50 bond lengths, and 1% high and 13% for 53 coordination numbers. No formation energy or thermal conductivity was compared.", "properties": {"density": {"bar": "met", "least_change_taken_as_resolved": "12%"}, "Young's modulus": {"bar": "missed, with an error in a change of 21% (23% among films), against a bar of 11% and 64% for predicting no change", "least_change_taken_as_resolved": "26%"}, "refractive index": {"bar": "missed, with an error in a change of 4.1% among films, against a bar of 3.5% and 19% for predicting no change", "least_change_taken_as_resolved": "7%"}, "dielectric constant κ": {"bar": "missed, with an error in a change of 37% (45% among films), against a bar of 15% and 90% for predicting no change", "least_change_taken_as_resolved": "57%"}, "Tauc gap": {"bar": "missed, with an error in a change of 23%, against a bar of 9% and 39% for predicting no change", "least_change_taken_as_resolved": "26%"}, "mean bond length": {"bar": "missed, with an error in a change of 2.7% among films, against a bar of 2% and 22% for predicting no change", "least_change_taken_as_resolved": "4%"}, "mean coordination number": {"bar": "missed, with an error in a change of 13% (15% among films), against a bar of 10% and 69% for predicting no change", "least_change_taken_as_resolved": "17%"}}}, "atoms_in_the_cell": {"Al": 36, "La": 4, "O": 60}, "density_g_per_cm3": 3.599, "youngs_modulus_gpa": 156.112, "mean_coordination": 4.825, "mean_bond_length_angstrom": 1.915, "formation_energy_ev_per_atom": -3.288, "static_dielectric_constant": 9.641, "refractive_index": 1.719, "tauc_gap_ev": 6.217, "bulk_modulus_gpa": 114.799, "shear_modulus_gpa": 61.299, "electronic_dielectric_constant": 2.913, "hse06_gap_between_levels_at_gamma_ev": 5.701, "failures": [], "structure_from_the_learned_potential": {"cubic_cell_side_angstrom": 10.468, "positions_angstrom": {"Al": [[7.116, 9.757, 4.788], [9.159, 4.07, 0.194], [0.485, 1.302, 4.046], [1.046, 4.925, 9.09], [8.849, 1.545, 1.729], [8.773, 9.297, 10.083], [3.572, 0.987, 6.488], [3.698, 8.834, 7.883], [1.27, 6.479, 4.63], [4.986, 0.907, 9.221], [5.612, 8.638, 10.442], [8.816, 2.657, 4.805], [9.742, 5.391, 3.091], [1.31, 2.568, 1.106], [7.301, 7.607, 1.894], [5.166, 10.291, 2.165], [6.884, 1.945, 6.645], [2.171, 5.055, 1.707], [1.912, 0.631, 8.967], [3.32, 3.843, 5.61], [5.211, 7.105, 5.571], [2.622, 6.067, 7.019], [7.009, 9.998, 7.991], [7.049, 2.895, 9.244], [9.935, 6.833, 0.212], [2.756, 9.681, 4.427], [3.581, 7.497, 2.883], [5.951, 5.306, 0.124], [5.647, 2.669, 1.215], [2.574, 7.313, 10.273], [0.916, 2.709, 6.717], [8.347, 7.488, 4.759], [3.191, 2.162, 3.092], [5.444, 4.79, 7.48], [5.323, 1.651, 4.444], [9.338, 1.503, 8.181]], "La": [[0.17, 8.901, 7.066], [7.959, 6.407, 8.228], [10.463, 9.056, 2.572], [6.354, 4.705, 3.736]], "O": [[4.039, 8.097, 9.706], [3.148, 9.723, 6.226], [6.045, 0.171, 3.769], [0.614, 1.281, 7.794], [6.294, 6.91, 0.633], [1.234, 7.072, 6.38], [3.452, 1.176, 8.312], [8.724, 2.187, 6.646], [9.614, 7.913, 9.215], [3.977, 7.323, 6.861], [6.124, 5.669, 6.094], [9.996, 6.874, 4.132], [9.26, 1.343, 3.49], [1.018, 7.548, 0.672], [3.785, 4.551, 7.151], [1.529, 1.513, 2.684], [4.705, 1.623, 2.281], [2.134, 7.888, 3.887], [5.194, 9.802, 8.07], [8.896, 10.294, 8.502], [7.284, 2.231, 1.55], [9.364, 5.493, 1.379], [5.445, 4.391, 1.543], [8.86, 2.654, 9.393], [2.176, 6.264, 8.848], [7.116, 8.801, 9.389], [6.553, 8.177, 5.305], [9.234, 0.023, 0.904], [3.216, 6.496, 1.409], [1.597, 1.301, 0.001], [8.828, 8.012, 1.092], [0.938, 4.174, 7.574], [3.777, 9.279, 2.807], [9.836, 5.384, 9.479], [5.029, 10.396, 0.253], [8.792, 7.455, 6.482], [2.741, 3.442, 1.988], [1.429, 4.333, 0.221], [7.602, 6.645, 3.319], [5.383, 2.574, 9.968], [8.591, 9.117, 4.044], [1.08, 5.385, 3.041], [2.514, 2.381, 6.128], [6.956, 2.527, 4.821], [7.31, 0.072, 6.321], [4.301, 3.269, 4.245], [0.981, 10.169, 4.574], [2.407, 5.274, 5.293], [3.527, 0.889, 4.384], [6.664, 3.546, 7.61], [6.724, 1.235, 8.491], [7.444, 4.429, 10.189], [0.181, 2.624, 5.129], [5.159, 1.638, 6.233], [9.989, 2.862, 1.28], [2.019, 9.341, 8.597], [6.286, 8.999, 1.731], [4.678, 6.658, 3.939], [5.618, 5.71, 8.919], [8.774, 4.244, 3.991]]}}, "structure_relaxed_by_dft": {"cubic_cell_side_angstrom": 10.469, "positions_angstrom": {"Al": [[7.126, 9.771, 4.797], [9.165, 4.072, 0.186], [0.479, 1.302, 4.024], [1.052, 4.915, 9.092], [8.857, 1.522, 1.695], [8.784, 9.289, 10.088], [3.573, 0.985, 6.463], [3.698, 8.842, 7.888], [1.266, 6.481, 4.632], [4.982, 0.909, 9.214], [5.606, 8.646, 10.454], [8.813, 2.66, 4.793], [9.732, 5.399, 3.092], [1.31, 2.586, 1.104], [7.298, 7.608, 1.894], [5.176, 10.301, 2.169], [6.884, 1.949, 6.652], [2.171, 5.059, 1.717], [1.911, 0.642, 8.95], [3.306, 3.844, 5.612], [5.212, 7.122, 5.587], [2.625, 6.073, 7.019], [7.013, 10.003, 8.004], [7.049, 2.891, 9.269], [9.942, 6.83, 0.21], [2.761, 9.68, 4.425], [3.587, 7.506, 2.886], [5.945, 5.304, 0.139], [5.641, 2.645, 1.197], [2.589, 7.297, 10.28], [0.906, 2.698, 6.706], [8.343, 7.493, 4.772], [3.188, 2.158, 3.094], [5.435, 4.778, 7.494], [5.324, 1.656, 4.445], [9.336, 1.504, 8.179]], "La": [[0.156, 8.897, 7.079], [7.933, 6.399, 8.242], [0.003, 9.032, 2.577], [6.335, 4.729, 3.764]], "O": [[4.034, 8.109, 9.713], [3.171, 9.717, 6.215], [6.052, 0.179, 3.775], [0.607, 1.272, 7.781], [6.282, 6.913, 0.64], [1.246, 7.088, 6.38], [3.455, 1.169, 8.29], [8.726, 2.201, 6.642], [9.615, 7.91, 9.217], [3.985, 7.325, 6.88], [6.119, 5.679, 6.116], [9.989, 6.872, 4.147], [9.25, 1.353, 3.463], [1.03, 7.544, 0.669], [3.778, 4.553, 7.151], [1.528, 1.502, 2.662], [4.713, 1.627, 2.296], [2.13, 7.891, 3.879], [5.202, 9.795, 8.078], [8.894, 10.296, 8.513], [7.277, 2.128, 1.404], [9.363, 5.496, 1.377], [5.479, 4.366, 1.561], [8.87, 2.668, 9.382], [2.187, 6.253, 8.849], [7.116, 8.82, 9.415], [6.55, 8.192, 5.311], [9.289, 0.0, 0.895], [3.227, 6.492, 1.418], [1.621, 1.347, 10.442], [8.823, 8.004, 1.088], [0.947, 4.151, 7.584], [3.784, 9.288, 2.814], [9.846, 5.383, 9.478], [5.021, 10.411, 0.258], [8.776, 7.444, 6.497], [2.737, 3.448, 2.005], [1.428, 4.338, 0.23], [7.602, 6.657, 3.326], [5.346, 2.587, 9.949], [8.608, 9.126, 4.075], [1.07, 5.396, 3.042], [2.507, 2.378, 6.124], [6.958, 2.532, 4.817], [7.321, 0.084, 6.333], [4.302, 3.272, 4.259], [0.984, 10.171, 4.558], [2.396, 5.274, 5.294], [3.523, 0.893, 4.385], [6.66, 3.54, 7.622], [6.726, 1.236, 8.507], [7.444, 4.432, 10.198], [0.176, 2.616, 5.116], [5.165, 1.631, 6.233], [9.984, 2.859, 1.273], [2.02, 9.357, 8.579], [6.295, 9.01, 1.734], [4.672, 6.673, 3.962], [5.608, 5.697, 8.935], [8.765, 4.251, 3.993]]}}, "run_times": ["melt and quench on the learned potential PET-MAD-S 1.6 (with VASP's single points, to correct its pressure), 6 runs (100 atoms): 5,329 to 7,285 s each on 4 vCPUs (AMD EPYC).", "r²SCAN+rVV10 relaxation in VASP, 6 runs (100 atoms): 277 to 762 s each on 16 vCPUs (AMD EPYC, Intel Xeon).", "r²SCAN response to a field in VASP, 4 runs (100 atoms): 789 to 1,455 s each on 16 vCPUs (AMD EPYC, Intel Xeon).", "r²SCAN+rVV10 force constants in VASP, 4 runs (100 atoms): 581 to 1,148 s each on 16 vCPUs (AMD EPYC, Intel Xeon).", "r²SCAN+rVV10 elastic constants in VASP, 6 runs (100 atoms): 857 to 1,275 s each on 16 vCPUs (AMD EPYC, Intel Xeon).", "HSE06 levels in VASP, 4 runs (100 atoms): 142 to 311 s each on 16 vCPUs (AMD EPYC, Intel Xeon).", "r²SCAN optical spectrum in VASP, 4 runs (100 atoms): 540 to 925 s each on 16 vCPUs (Intel Xeon)."]}